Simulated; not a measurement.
{"formula": "Ag2FeSnS4", "space_group": "I-42m", "property": "dielectric response", "method": {"name": "r²SCAN finite displacements for the vibrations and the Born charges, by forces and Berry phases, and PBEsol+U (U = 3.5 eV on Fe) perturbation theory for the electronic permittivity, at 0 K, in its magnetic order and averaged over that order's domains", "program": "dft", "known_error": "In our tests on magnetic insulators, nearly all with a U, PBEsol's electronic permittivity on its own structures was typically 17% above the measured one (17 crystals, whose mean errors ran from 5 to 40%), and in CrN, where it stood in as it does here, both permittivities were about 35% above those of one measured film."}, "notes": ["The indices and the reflectance, at normal incidence, hold well below the gap and above the vibrations, and the polarisability is by Clausius and Mossotti's relation. A single permittivity is a mean over directions, and the single index and the reflectance follow from the mean electronic permittivity. The principal indices are listed lowest first, and the birefringence is their spread.", "Tensors have x along a and y in the plane of a and b, and a Born tensor is that of the atom at its site's listed position, with a row for each direction of the field.", "The listed frequencies are harmonic, at Γ and transverse, with each degenerate set given once. Stability away from Γ wasn't calculated.", "The static permittivity is for a cell that keeps its shape, so it leaves out any part from a piezoelectric strain.", "The values leave out spin–orbit coupling.", "The remaining notes are on the crystal's structure and ground state.", "r²SCAN can choose the wrong magnetic order, or give one to a crystal that really has none."], "caution": "Some of these results are doubtful; see the notes after them.", "values": {"static_permittivity": 11.0, "electronic_permittivity": 8.89, "ionic_permittivity": 2.07, "refractive_index": 2.98, "principal_refractive_indices": [2.981, 2.982, 2.982], "birefringence": 0.001, "reflectance_below_the_gap": 0.248, "electronic_polarisability_Å3_per_formula_unit": 31.6, "static_permittivity_tensor": [[11.2, 0, 0], [0, 11.2, 0], [0, 0, 10.4]], "electronic_permittivity_tensor": [[8.89, 0, 0], [0, 8.89, 0], [0, 0, 8.88]], "born_charges_e": [{"site": "Ag", "mean": 1.05, "tensor": [[1.01, 0.03, 0], [-0.03, 1.01, 0], [0, 0, 1.11]]}, {"site": "Fe", "mean": 1.5, "tensor": [[1.36, 0, 0], [0, 1.36, 0], [0, 0, 1.78]]}, {"site": "Sn", "mean": 2.98, "tensor": [[3.31, 0, 0], [0, 3.31, 0], [0, 0, 2.33]]}, {"site": "S", "mean": -1.64, "tensor": [[-1.67, -0.53, 0.21], [-0.53, -1.67, 0.21], [0.15, 0.15, -1.58]]}], "infrared_active_frequencies_cm-1": [53, 56, 85, 135, 159, 199, 284, 301, 315, 318], "permittivity_that_each_adds": [0.14, 0.02, 0.0, 0.11, 0.07, 0.62, 0.13, 0.16, 0.59, 0.23], "other_optical_frequencies_cm-1": [56, 232, 269, 275, 299], "highest_polar_longitudinal_frequency_cm-1": 334}, "structure": {"cell": {"a": 5.542, "c": 11.906}, "sites": [["Ag", "4d", 0, 0.5, 0.25], ["Fe", "2a", 0, 0, 0], ["Sn", "2b", 0, 0, 0.5], ["S", "8i", 0.2407, 0.2407, 0.1139]], "relaxed_in": "r²SCAN", "starting_structure": "a calculated one from the Materials Project"}, "ground_state": {"method": "r²SCAN", "program": "dft", "energy_above_hull_meV_per_atom": 26, "magnetic_order": "antiferromagnetic"}, "notes_on_the_results": {"notes": ["Perturbation theory here doesn't take r²SCAN with spin, so the electronic permittivity is PBEsol+U's, on the same structure. HSE06 gave no electronic permittivity. The response to a field didn't converge with the k-points of our usual mesh, and no finer one was run. So PBEsol stood in for HSE06, with a U of 3.5 eV on Fe. In our tests PBEsol+U's value was 8 to 34% above HSE06's in seven magnets, and 81% in one with a narrow gap, so it doesn't compare well with another crystal's in HSE06.", "Of the 2.07 that the ions add to the mean permittivity, 0.62 comes from the vibration at 199 cm⁻¹ (kinetic energy 85% S), 0.59 from that at 315 cm⁻¹ (79% S and 19% Sn) and 0.23 from that at 318 cm⁻¹ (77% S and 22% Sn). The lowest vibration that adds 0.1 or more is at 53 cm⁻¹ (49% Ag, 26% Sn, 13% S and 12% Fe), and adds 0.14. The polar vibrations' mean frequency, weighted by what each adds and taken over inverse squares, is 149 cm⁻¹.", "The lowest optical vibration's kinetic energy is 49% Ag, 26% Sn, 13% S and 12% Fe, and the highest one's 77% S and 22% Sn.", "With so narrow a gap the electronic permittivity can be far off.", "For comparison, the crystal was relaxed again and calculated wholly in PBEsol, with a U of 3.5 eV on Fe. Its volume there is 2.2% smaller. That gives a mean electronic permittivity of 9.08 and a static one of 11.2, with the lowest vibration at 51 cm⁻¹. That relaxation, and any run in PBEsol with phonons or Berry phases, count in this record's times, but not in its values.", "The remaining notes are on the crystal's structure and ground state.", "Without a U, the gap in r²SCAN of a compound with moments on an open d shell can be several times too narrow."]}, "run_times": {"this_property": ["r²SCAN finite-difference Γ-point phonons with their ground state (16 atoms, 120 k-points, spin-polarised): 48 min on 16 vCPUs (AMD EPYC).", "r²SCAN single point with Berry-phase polarisation, 25 runs (16 atoms, 7×7×7 k-mesh, spin-polarised): 4.6 to 16 min each on 16 vCPUs, summing to 4.1 h.", "HSE06 single point (16 atoms, 24 k-points, spin-polarised): 65 s on 16 vCPUs (AMD EPYC).", "HSE06 DFPT permittivity and Born charges with their ground state (16 atoms, 24 k-points, spin-polarised): 69 min on 32 vCPUs (AMD EPYC).", "PBEsol+U single point, 6 runs (16 atoms, spin-polarised): from 12 s (24 k-points, light settings) to 20 s (30 k-points) on 4 vCPUs (AMD EPYC), summing to 99 s.", "PBEsol+U single point, 3 runs (16 atoms, spin-polarised): from 17 s (120 k-points) to 25 s (160 k-points) on 16 vCPUs (AMD EPYC), summing to 64 s.", "PBEsol+U search for the lowest filling of the orbitals, 3 runs (16 atoms, spin-polarised, light settings): from 11 s (15 k-points) to 12 s (12 k-points) on 4 vCPUs (AMD EPYC), summing to 35 s.", "PBEsol+U single point with band energies, 4 runs (16 atoms, 120 k-points, spin-polarised): from 14 s (bands at 5 k-points) to 54 s (bands at 140 k-points) on 16 vCPUs (AMD EPYC), summing to 2.2 min.", "PBEsol+U DFPT permittivity and Born charges with their ground state (16 atoms, 120 k-points, 672-point k-mesh for the field's response in a reduced basis, spin-polarised): 19 min on 32 vCPUs (Intel Xeon).", "PBEsol+U relaxation (16 atoms, 64 k-points, spin-polarised, 6 steps): 25 s on 16 vCPUs (AMD EPYC).", "PBEsol+U DFPT Γ-point phonons, permittivity and Born charges with their ground state (16 atoms, 120 k-points, 672-point k-mesh for the field's response in a reduced basis, spin-polarised): 63 min on 32 vCPUs (Intel Xeon).", "Together these used 160 vCPU-hours."]}}